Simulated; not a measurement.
{"formula": "Ca4MgSe5", "space_group": "R-3m", "property": "phonon spectrum", "method": {"name": "harmonic phonons by finite displacements in r²SCAN+rVV10", "program": "The DFT code for the forces and phonopy 4.13 for the interpolation, with our own scripts for the force constants and sums", "known_error": "In our tests of r²SCAN on insulators without moments, the highest optical frequency at Γ, without any longitudinal shift, was typically 1.3% from the measured one (91 crystals) and the entropy at 298 K 1.2% (62), with nine in ten within about 6 and 4%, but one soft polar mode was 30% too low."}, "notes": ["The force constants are from frozen waves at 4 distinct wavevectors, on a superlattice that is at least 8 Å across.", "The LO–TO splitting is from Born charges and ε∞ found by perturbation theory with r²SCAN.", "The optical frequencies at Γ are without the shift of the longitudinal modes.", "On a superlattice under 10 Å across the displacements may be off by 5% or more, since it has few of the long waves on which they rest.", "The sums over the modes are given whether or not the crystal survives to each temperature, and leave out anharmonicity and thermal expansion.", "An instability between the calculated wavevectors could be missed, as could a weak one to a uniform strain.", "The Debye temperature is that of a Debye spectrum with the same mean frequency, and can lie far from the usual one, which rests on the sound waves.", "The dispersion's lines are in the reciprocal axes of the conventional cell, and run from Γ up to the wave that doubles the primitive cell. A point with * is interpolated, which is least sure for the lowest branches, and can make a real mode imaginary. At ζ = 0 the longitudinal modes have their shift for that direction. On a superlattice under 10 Å across, a low mode with * can be off by half or more, as one was in our test of HfVGe.", "Wavevectors q are in the reciprocal axes of the conventional cell.", "The remaining notes are on the crystal's structure and ground state.", "The gap in r²SCAN+rVV10 is typically 20 to 30% too narrow, by our tests."], "structure": {"cell": {"a": 4.114, "c": 50.422}, "sites": [["Ca", "6c", 0, 0, 0.2009], ["Ca", "6c", 0, 0, 0.3974], ["Mg", "3a", 0, 0, 0], ["Se", "3b", 0, 0, 0.5], ["Se", "6c", 0, 0, 0.0983], ["Se", "6c", 0, 0, 0.3038]], "relaxed_in": "r²SCAN+rVV10", "starting_structure": "a calculated one from the Alexandria database"}, "values": {"has_imaginary_modes": false, "highest_frequency_cm-1": 293, "optical_frequencies_at_gamma_cm-1": [61, 61, 66, 66, 95, 95, 109, 109, 116, 116, 157, 158, 160, 160, 166, 166, 177, 177, 184, 184, 188, 190, 190, 266, 270, 273, 290], "highest_longitudinal_frequency_at_gamma_cm-1": 293, "frequencies_at_zone_boundary_cm-1": {"q = (0, 0, 3/2)": [31, 31, 34, 34, 49, 50, 87, 87, 93, 93, 122, 122, 132, 134, 157, 157, 167, 170, 170, 175, 175, 184, 184, 190, 190, 266, 268, 273, 277, 293], "q = (1/2, 0, 1/2)": [86, 93, 95, 96, 100, 113, 116, 124, 130, 131, 131, 136, 137, 145, 154, 156, 166, 172, 177, 177, 188, 190, 193, 196, 202, 202, 211, 236, 242, 275], "q = (0, 1/2, 1)": [86, 87, 90, 102, 113, 113, 116, 118, 123, 128, 132, 134, 142, 151, 152, 156, 166, 168, 178, 181, 188, 188, 194, 197, 198, 207, 218, 218, 256, 270]}, "dispersion_cm-1": {"(ζ, 0, 0)": {"ζ = 0": [0, 0, 0, 61, 61, 66, 66, 95, 95, 109, 109, 116, 116, 157, 158, 160, 163, 166, 166, 177, 180, 184, 184, 188, 190, 266, 270, 273, 278, 290], "ζ = 3/4*": [67, 70, 78, 81, 85, 87, 98, 105, 118, 121, 123, 124, 140, 147, 151, 153, 168, 174, 180, 182, 191, 191, 193, 198, 207, 227, 234, 242, 252, 275], "ζ = 3/2": [86, 87, 90, 102, 113, 113, 116, 118, 123, 128, 132, 134, 142, 151, 152, 156, 166, 168, 178, 181, 188, 188, 194, 197, 198, 207, 218, 218, 256, 270]}, "(ζ, ζ, 0)": {"ζ = 0": [0, 0, 0, 61, 61, 66, 66, 95, 95, 109, 109, 116, 116, 157, 158, 160, 163, 166, 166, 177, 180, 184, 184, 188, 190, 266, 270, 273, 278, 290], "ζ = 1/3*": [99, 100, 112, 112, 117, 117, 118, 118, 121, 121, 141, 141, 143, 145, 146, 156, 168, 170, 180, 181, 192, 194, 203, 207, 210, 216, 221, 221, 225, 225], "ζ = 1/2": [86, 87, 90, 102, 113, 113, 116, 118, 123, 128, 132, 134, 142, 151, 152, 156, 166, 168, 178, 181, 188, 188, 194, 197, 198, 207, 218, 218, 256, 270]}, "(0, 0, ζ)": {"ζ = 0": [0, 0, 0, 61, 61, 66, 66, 95, 95, 109, 109, 116, 116, 157, 158, 160, 160, 166, 166, 177, 177, 184, 184, 190, 190, 266, 268, 273, 277, 293], "ζ = 3/4*": [16, 16, 25, 48, 48, 73, 77, 77, 102, 102, 115, 120, 120, 147, 159, 159, 165, 168, 168, 176, 176, 184, 184, 190, 190, 266, 268, 273, 277, 293], "ζ = 3/2": [31, 31, 34, 34, 49, 50, 87, 87, 93, 93, 122, 122, 132, 134, 157, 157, 167, 170, 170, 175, 175, 184, 184, 190, 190, 266, 268, 273, 277, 293]}}, "density_of_states": {"bin_width_cm-1": 20, "percent_of_modes": [0, 0, 1, 3, 10, 14, 12, 12, 10, 15, 9, 5, 4, 3, 0]}, "mean_frequency_cm-1": 157, "mean_frequency_by_element_cm-1": {"Ca": 184, "Mg": 183, "Se": 131}, "debye_temperature_of_the_mean_frequency_K": 302, "widest_gap_cm-1": 0, "zero_point_energy_meV_per_atom": 29.2, "vibrational_free_energy_meV_per_atom": {"50 K": 29, "100 K": 25, "200 K": 6, "298 K": -24, "600 K": -160, "1000 K": -400}, "vibrational_entropy_J_per_K_mol_atoms": {"50 K": 2.9, "100 K": 11.1, "200 K": 24.9, "298 K": 34.1, "600 K": 51.0, "1000 K": 63.6}, "isochoric_heat_capacity_J_per_K_mol_atoms": {"50 K": 7.1, "100 K": 16.5, "200 K": 22.3, "298 K": 23.7, "600 K": 24.6, "1000 K": 24.8}, "isochoric_specific_heat_at_298_K_J_per_g_K": 0.408, "mean_on_site_force_constant_N_per_m": {"Ca": 86, "Mg": 51, "Se": 88}, "rms_displacement_along_one_axis_at_298_K_Å": {"Ca": 0.093, "Mg": 0.113, "Se": 0.089}, "rms_displacement_along_one_axis_at_0_K_Å": {"Ca": 0.051, "Mg": 0.065, "Se": 0.043}, "rms_displacement_by_axis_at_298_K_Å": {"Ca": {"c": 0.094, "perpendicular to c": 0.092}, "Mg": {"c": 0.109, "perpendicular to c": 0.115}, "Se": {"c": 0.088, "perpendicular to c": 0.089}}}, "ground_state": {"method": "r²SCAN+rVV10", "program": "dft", "energy_above_hull_meV_per_atom": 14, "magnetic_order": "none"}, "notes_on_the_results": {"notes": ["The zone's boundary is listed only where a wave doubles the cell. The softest mode there has 67% of its kinetic energy on Se and 33% on Ca, and moves the atoms mostly perpendicular to c.", "The spectrum has no gap wider than 6 cm⁻¹."]}, "run_times": {"this_property": ["r²SCAN+rVV10 single point (10 atoms, 128 k-points): 16 s on 4 vCPUs (AMD EPYC).", "r²SCAN+rVV10 single point, 39 runs: from 11 s (10 atoms, 128 k-points) to 28 s (20 atoms, 64 k-points) on 16 vCPUs (AMD EPYC), summing to 13 min.", "r²SCAN DFPT permittivity and Born charges with their ground state (10 atoms, 49 k-points, further k-points of its own for the field's response): 26 s on 16 vCPUs (AMD EPYC).", "phonopy, phonon spectrum and thermal properties from given force constants (10 atoms): 2 s on 4 vCPUs (AMD EPYC).", "phonopy, phonon density of states from given force constants (10 atoms): 1 s on 4 vCPUs (AMD EPYC).", "phonopy, phonon dispersion from given force constants (10 atoms): 1 s on 4 vCPUs (AMD EPYC).", "Together these used 3.6 vCPU-hours."]}}